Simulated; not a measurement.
{"formula": "HfNiIrGa", "space_group": "F-43m", "property": "Mössbauer parameters", "of": {"nucleus": "193Ir"}, "method": {"name": "r²SCAN", "program": "dft", "known_error": "These runs use the DFT code's usual PAW data, as the ground state did."}, "notes": ["The hyperfine field rests on the calculated magnetic order, leaves out its orbital and dipolar parts, which can be as large, and isn't given as a value. It has hardly been tested at this nucleus, and may be several times off.", "Spin–orbit coupling is left out, which can move the gradients at and beside Hf and Ir. In our tests it moved some heavy elements' by next to nothing, and Bi's in Bi₂Se₃ by over half.", "The gradients are those of the magnetic state, whose order, uneven filling of the orbitals or slight distortion can give a site a gradient or an asymmetry that the structure's symmetry forbids.", "The remaining notes are on the crystal's structure and ground state.", "r²SCAN can give a metal moments that are too large, or that the real one lacks, and can choose the wrong order."], "structure": {"cell": {"a": 6.197}, "sites": [["Hf", "4a", 0, 0, 0], ["Ni", "4c", 0.25, 0.25, 0.25], ["Ir", "4d", 0.75, 0.75, 0.75], ["Ga", "4b", 0.5, 0.5, 0.5]], "relaxed_in": "r²SCAN", "starting_structure": "a calculated one from the Alexandria database"}, "values": {"sites": {"Ir": {"isomer_shift_mm_per_s": 0.97, "quadrupole_splitting_mm_per_s": 0.18, "Vzz_1e21_V_per_m2": 1.16, "asymmetry": 0, "Vzz_axis": "along ⟨111⟩ (along its bonds to Ga and Hf)", "contact_hyperfine_field_T": null}}}, "ground_state": {"method": "r²SCAN", "program": "dft", "energy_above_hull_meV_per_atom": 56, "magnetic_order": "antiferromagnetic"}, "notes_on_the_results": {"notes": ["The parameters are for atoms at rest. Velocities are for the γ ray of 73 keV. The splitting has the sign of eQVzz, for the ground level's tabulated quadrupole moment Q of +751 mb (Stone, IAEA, INDC(NDS)-0833, 2021).", "At Ir the calculation gives a contact hyperfine field of size 1.4 T.", "By Löwdin's projections in the DFT code, Ir's d orbitals hold 8.05 electrons, and dxy + dx²−y² − (dxz + dyz)/2 − dz² is 0.00, with z along the axis of Vzz. These counts move charge from anions to cations, so they compare only between sites with like neighbours, and to about 0.03 electron. A positive imbalance makes Vzz more positive, but uneven p orbitals, which aren't counted, often outweigh it.", "The isomer shift is against Ir metal, from the density at the nucleus by a straight line that is fitted to the measured shifts of 7 sites. So few sites make the known error itself unsure, and five of them are complex ions, which we calculated in salts of our own choice.", "The structure's symmetry would allow no gradient at Ir, but the magnetic order, or a distortion too slight to be shown, breaks that symmetry.", "The remaining notes are on the crystal's structure and ground state.", "Spin–orbit coupling takes the ground state's density of states at the Fermi level from 0.16 to 0.22 per eV per atom."]}, "run_times": {"this_property": ["r²SCAN single point with electric field gradients (8 atoms, 4,000 k-points, spin-polarised): 2.5 min on 16 vCPUs (Intel Xeon).", "r²SCAN single point with electric field gradients on a coarser k-mesh as a check (8 atoms, 1,728 k-points, spin-polarised): 73 s on 16 vCPUs (Intel Xeon).", "r²SCAN single point (8 atoms, 2,048 k-points, spin-polarised): 1.9 min on 16 vCPUs (Intel Xeon).", "Together these used 88 vCPU-minutes."]}}